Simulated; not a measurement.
{"formula": "RbTlSnF6", "space_group": "P-31c", "property": "band gap", "method": {"name": "HSE06, without phonons or spin–orbit coupling, but for the values that name the coupling", "program": "dft", "known_error": "In our tests on ten halides of Tl or Pb, HSE06 without spin–orbit coupling missed the measured gap by 0.3 eV on average, either way."}, "notes": ["HSE06's band edges were sought on its k-mesh, at points where the ground state's bands lie at or near their edges, and where its own levels pointed to a narrower gap. So a place that symmetry doesn't fix is usually taken from those bands, and is only rough.", "The change that spin–orbit coupling makes to the gap is from HSE06 made self-consistent with it.", "In our tests on five halides of Tl or Pb, HSE06's gap with the coupling was 0.4 to 1.0 eV narrower than the measured one.", "Coordinates of k are in the reciprocal axes of the conventional cell."], "structure": {"cell": {"a": 6.78, "c": 8.451}, "sites": [["Rb", "2c", "1/3", "2/3", 0.25], ["Tl", "2b", 0, 0, 0], ["Sn", "2d", "2/3", "1/3", 0.25], ["F", "12i", 0.0959, 0.421, 0.6189]], "relaxed_in": "r²SCAN", "starting_structure": "a calculated one from the Alexandria database"}, "values": {"band_gap_eV": 5.18, "gap_type": "indirect", "valence_top_at": "near k = (0.67, −0.33, 0.2)", "conduction_bottom_at": "Γ", "least_direct_gap_eV": 5.29, "least_direct_gap_at": "Γ", "band_gap_with_spin_orbit_eV": 5.01, "least_direct_gap_with_spin_orbit_eV": 5.12}, "ground_state": {"method": "r²SCAN", "program": "dft", "energy_above_hull_meV_per_atom": 36, "band_gap_eV": 4.47, "band_gap_with_spin_orbit_eV": 4.29, "magnetic_order": "none"}, "run_times": {"this_property": ["HSE06 single point with band energies, 2 runs (18 atoms): 10 s (18 k-points, bands at 1 k-point) and 38 s (3×3×3 k-mesh, bands at 4 k-points) on 16 vCPUs.", "HSE06+SOC single point with band energies (18 atoms, 18 k-points, bands at 1 k-point): 1.7 min on 32 vCPUs (Intel Xeon).", "Together these used 68 vCPU-minutes."]}}